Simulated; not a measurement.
{"formula": "Cu3NbTe4", "space_group": "P-43m", "property": "point defect", "of": {"defect": "Mg on Cu's site"}, "method": {"name": "HSE06 supercell at one k-point, with the atoms held where r²SCAN+rVV10 left them after a search in PBEsol, and corrected for its size", "program": "VASP 6.6.1, with our DFT code for the band gap and the permittivities, and pydefect 0.10.1 for the correction", "known_error": "Twenty donors' levels were 0.13 eV from measured ones on average, but the eight deeper than 0.1 eV were 0.3 off and the worst 1.2."}, "notes": ["Charges from +1 to −1 were calculated, in a supercell of 48 atoms whose images lie 10.2 Å apart. There, at one mean-value k-point, away from Γ, VASP relaxed ten defect structures with PBEsol, and then, with r²SCAN+rVV10, the best at each charge that the defect held. A relaxation stops, often at its first step in the second functional, once it is predicted to gain under 4 meV more in the first or 8 meV in the second, and that gain is counted. One that runs out of steps may have up to 50 meV left. The size correction (after Kumagai and Oba) uses a static permittivity of 9.8.", "Only the nearest neighbours are listed, so longer bonds may be left out.", "The remaining notes are on the crystal's structure and ground state.", "r²SCAN+rVV10 puts Cu's and Ag's filled d levels too high, so such a compound's gap is typically 0.6 to 1.1 eV too narrow, and can close."], "caution": "Some of these results are doubtful; see the notes after them.", "values": {"host_band_gap_eV": 1.52, "stable_charges": [1, 0], "further_charges_may_be_stable": true, "transition_levels": [{"charges": "+1/0", "above_valence_band_eV": 1.02, "below_conduction_band_eV": 0.5}]}, "structure": {"cell": {"a": 5.906}, "sites": [["Cu", "3c", 0, 0.5, 0.5], ["Nb", "1b", 0.5, 0.5, 0.5], ["Te", "4e", 0.2408, 0.2408, 0.2408]], "relaxed_in": "r²SCAN+rVV10", "starting_structure": "a calculated one from the Materials Project"}, "ground_state": {"method": "r²SCAN+rVV10", "program": "our DFT code", "energy_above_hull_meV_per_atom": 0, "magnetic_order": "none"}, "notes_on_the_results": {"notes": ["VASP then ran HSE06 on three of the defect's structures and on the perfect cell, with the atoms held. Those are the states that were stable in r²SCAN or might become so, and the hybrid hasn't tested any other charge. The valence-band top is the perfect cell's highest level, moved by r²SCAN's step from its k-point to the true top, and the gap of 1.5 eV is HSE06's by our DFT code. These values leave out spin–orbit coupling, which narrows the ground state's gap by 0.08 eV.", "As the Fermi level rises through the gap, the defect's charge goes from +1 to 0. (+1/0) lies 1.02 eV above the valence-band top and 0.50 eV below the conduction-band bottom. No negative state was found to be stable in the gap (though the crossing (0/−1) lies only 0.05 eV inside the conduction band).", "Counting from the valence-band top, the study from r²SCAN+rVV10's energies, in the same gap, has (+1/0) at 1.02 eV.", "At a charge of +1, it has 4 Te at 2.75 Å and 2 Nb at 3.11 Å, where Cu had 4 Te at 2.59 Å and 2 Nb at 2.95 Å. At a charge of 0, with one unpaired electron and 64% of the atoms' spin on one Nb, it has 4 Te at 2.75 Å and 2 Nb at 3.09 Å, where Cu had 4 Te at 2.59 Å and 2 Nb at 2.95 Å.", "At a charge of −1 the extra electrons spread widely from each of the search's usual starting structures that settled in PBEsol, whose conduction band lies too low. So four distorted starting structures were relaxed again at a k-point where that band lies 0.18 eV higher. None gave a settled structure with those electrons localised in the gap. A DX centre isn't ruled out."]}, "run_times": {"this_property": ["Our DFT code, r²SCAN single point, 2 runs (8 atoms): 13 s (256 k-points) and 15 s (54 k-points) on 4 vCPUs.", "Our DFT code, r²SCAN single point with band energies, 3 runs (8 atoms): from 7 s (54 k-points, bands at 19 k-points) to 11 s (5×5×5 k-mesh, bands at 4 k-points) on 4 vCPUs (Intel Xeon), summing to 26 s.", "Our DFT code, HSE06 single point with band energies (8 atoms, 5×5×5 k-mesh, bands at 5 k-points): 77 s on 16 vCPUs (AMD EPYC).", "Our DFT code, r²SCAN DFPT Γ-point phonons, permittivity and Born charges with their ground state (8 atoms, 5×5×5 k-mesh, further k-points of its own for the field's response): 90 s on 16 vCPUs (AMD EPYC).", "pydefect, finite-size charge corrections, 12 runs: 2 to 3 s each on 4 vCPUs (AMD EPYC), summing to 30 s.", "Its runs, timed or not, include those on the perfect crystal, and the semilocal search for the defect's structures."]}}